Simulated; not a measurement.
{"formula": "Ag3AuSe2", "space_group": "I4_132", "property": "point defect", "of": {"defect": "interstitial H"}, "method": {"name": "DD-RSH-CAM supercell at one k-point, with the atoms held where r²SCAN left them after a search in PBEsol, and corrected for its size", "program": "VASP 6.6.1, with our DFT code for the band gap and the permittivities, and pydefect 0.10.1 for the correction", "known_error": "Hydrogen's levels were 0.13 eV from measured ones on average in eight semiconductors."}, "notes": ["Charges from +1 to −1 were calculated, in a supercell of 48 atoms whose images lie 10.0 Å apart. There, at one mean-value k-point, away from Γ, VASP relaxed eleven defect structures with PBEsol, and then, with r²SCAN, the best at each charge that the defect held. A relaxation stops, often at its first step in the second functional, once it is predicted to gain under 4 meV more in the first or 8 meV in the second, and that gain is counted. One that runs out of steps may have up to 50 meV left. The size correction (after Kumagai and Oba) uses a static permittivity of 21, from our DFT code's perturbation theory with r²SCAN. That functional gives this crystal a direct gap of only 0.43 eV, so the permittivity is a rough one, from a coarse k-mesh that avoids the points of high symmetry.", "Only its likeliest places were calculated, so a lower one may have been missed. Only the nearest neighbours are listed, so longer bonds may be left out.", "A shallow level's depth isn't the hybrid's own, since the model takes its mass and permittivity from the study in r²SCAN.", "The remaining notes are on the crystal's structure and ground state.", "r²SCAN puts Cu's and Ag's filled d levels too high, so such a compound's gap is typically 0.6 to 1.1 eV too narrow, and can close."], "caution": "Some of these results are doubtful; see the notes after them.", "values": {"host_band_gap_eV": 0.94, "stable_charges": [1, 0], "transition_levels": [{"charges": "+1/0", "above_valence_band_eV": 0.94, "below_conduction_band_eV": 0.0, "kind": "shallow donor"}]}, "structure": {"cell": {"a": 10.036}, "sites": [["Ag", "24f", 0.3708, 0, 0.25], ["Au", "8a", 0.125, 0.125, 0.125], ["Se", "16e", 0.2675, 0.2675, 0.2675]], "relaxed_in": "r²SCAN", "starting_structure": "a measured one from the Crystallography Open Database"}, "ground_state": {"method": "r²SCAN", "program": "our DFT code", "energy_above_hull_meV_per_atom": 0, "magnetic_order": "none"}, "notes_on_the_results": {"notes": ["Those differ slightly, which adds to the error of any difference between the runs, and can by itself fail a check.", "VASP then ran DD-RSH-CAM on three of the defect's structures and on the perfect cell, with the atoms held. Those are the states that were stable in r²SCAN or might become so, and the hybrid hasn't tested any other charge. The valence-band top is the perfect cell's highest level, moved by r²SCAN's step from its k-point to the true top, and the gap of 0.9 eV is DD-RSH-CAM's by our DFT code. These values leave out spin–orbit coupling, which widens the ground state's gap by 0.02 eV. DD-RSH-CAM's share of exact exchange falls from 100% at short range to 8% at long range, which is the inverse of the crystal's electronic permittivity, and is half way between at 0.4 Å. Where a band edge is made of d levels whose shell isn't full, DD-RSH-CAM's gap can be far too wide: by 1 to 3 eV in the monoxides from MnO to NiO (Liu et al., 2020, J. Phys.: Condens. Matter 32, 015502). In our tests it is 0.7 eV too wide in TiO₂, whose shell is empty, and in LiCoO₂, whose cobalt has no moment, it is 6.5 eV where HSE06 gives 4.2.", "As the Fermi level rises through the gap, the defect's charge goes from +1 to 0. (+1/0) is shallow: no deeper state of its electron was found, and a hydrogen-like model with a calculated band mass of 0.2 free-electron masses binds it by under 0.01 eV. No negative state was found to be stable in the gap (though the crossing (+1/−1) lies only 0.24 eV inside the conduction band).", "Counting from the valence-band top, the study from r²SCAN's energies, in HSE06's gap of 0.9 eV, has (+1/0) shallow, under 0.01 eV from the conduction-band bottom by a hydrogen-like model.", "At a charge of +1, it has 1 Se at 1.53 Å.", "The remaining notes are on the crystal's structure and ground state.", "The ground state's band edges weren't searched for again with spin–orbit coupling, so its gap with that may be too wide."]}, "run_times": {"this_property": ["Our DFT code, r²SCAN DFPT permittivity and Born charges with their ground state (24 atoms, 5×5×5 k-mesh, further k-points of its own for the field's response): 2.5 min on 16 vCPUs (AMD EPYC).", "Our DFT code, RPA@r²SCAN dielectric matrix at one q-point with its ground state (24 atoms, 1 k-point, 2,109 empty bands, 100 eV screening cutoff): 63 s on 16 vCPUs (AMD EPYC).", "Our DFT code, DD-RSH-CAM single point, 2 runs (24 atoms, 3×3×3 k-mesh): 92 s to 2.5 min each on 16 vCPUs (AMD EPYC).", "Our DFT code, HSE06 single point, 2 runs (24 atoms, 3×3×3 k-mesh): 1.7 min each on 16 vCPUs (AMD EPYC).", "Our DFT code, r²SCAN single point with band energies (24 atoms, 32 k-points, bands at 4 k-points): 22 s on 4 vCPUs (AMD EPYC).", "Our DFT code, r²SCAN DFPT permittivity and Born charges with their ground state (24 atoms, 3×3×3 k-mesh): 12 min on 16 vCPUs (AMD EPYC).", "Our DFT code, r²SCAN DFPT Γ-point phonons with their ground state (24 atoms, 3×3×3 k-mesh): 35 min on 16 vCPUs (AMD EPYC).", "pydefect, finite-size charge corrections, 13 runs: 2 to 3 s each on 4 vCPUs (AMD EPYC), summing to 30 s.", "Its runs, timed or not, include those on the perfect crystal, and the semilocal search for the defect's structures."]}}